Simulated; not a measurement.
{"fragment": "CH3Br", "formula": "CH3Br", "face": "γ-TiAl(110)", "about": "Part of a network of reactions for the thermal atomic layer deposition of TiAl on itself. The slab was cut from the crystal at rev-vdW-DF2's lattice (a = 2.808, c = 4.064 Å), and is 8.4 Å thick, with its lowest 57% of atoms held and Al outermost. Its indices are those of the usual four-atom cell, whose a is √2 times that one. In rev-vdW-DF2 it had the lowest surface energy, by only 1 to 3%, of 8 endings of 5 low-index faces that aren't polar, each in its smallest cell, at chemical potentials midway between those of the film's equilibria with its two neighbouring solids. In rev-vdW-DF2's tests of this slab with Cl, CO and an adatom, a finer k-mesh than the energies' moved an energy of adsorption by up to 0.02 eV (1.3%), a wider cell (where the site was the same) by 0.02 eV (1.4%), and more held layers by 0.09 eV (6.0%), where the percentages are of those energies' mean size. The film is taken to be this form of the crystal, though it may grow in another, or be amorphous. The clean slab has no moment in rev-vdW-DF2, but r²SCAN+rVV10 has a magnetic state that is 5 meV an atom lower, which isn't used.", "method": "Plane-wave PAW DFT. rev-vdW-DF2 made the structures and vibrations, from starts that learned potentials proposed, and r²SCAN+rVV10, optB88-vdW and RPBE are single points on those structures. optB88-vdW is close kin to rev-vdW-DF2, so their agreement shows little, and RPBE has no dispersion, so it binds large fragments too weakly. A star marks what is adsorbed. Each fragment is alone in its cell on a clean face, where a film that grows is crowded and rough. Energies are electronic, with no zero-point energy unless they say so. The slab is Al48Ti36, with its lowest 48 atoms held, in a cell of 1.37 nm² by 25 Å, with a dipole correction. Its k-mesh is 2×2 shifted for structures and 3×3 for energies, which are extrapolated from a Gaussian smearing of 0.2 eV. Each energy had a search for lower electronic states. rev-vdW-DF2's also tested for a magnet, and the other methods have spin only where it found one. Free molecules and solids were relaxed in rev-vdW-DF2 too, in cells and meshes of their own, and each method has one cutoff for them and the slab. Atoms count as bonded within 1.22 times the sum of their covalent radii plus 0.1 Å, and hollows of different stacking aren't told apart. Wavenumbers are with the slab held still, so by the reduced mass the stretch of a bond to one of its atoms is too low, by up to about half where that atom is much the lighter.", "search": "The learned potential PET-MAD relaxed 40 starts, which were made by docking it at random sites. It then tried 16 changes to the lowest. Another learned potential relaxed 96 more starts. DFT relaxed 5 of the proposed structures.", "known_errors": ["Against 9 binding energies of H, O and small molecules on Ru, Rh and Ir, derived from measurements, the mean absolute error was 0.33 eV (29% of the mean size) in rev-vdW-DF2, 0.49 (43%) in r²SCAN+rVV10, 0.33 (29%) in optB88-vdW and 0.29 (25%) in RPBE. In rev-vdW-DF2, all of them were too strong. RPBE's error is mostly that of NH₃ and two alkanes, which it binds too weakly or not at all. In rev-vdW-DF2, 7 differences between them of over 0.2 eV (0.61 on average) were 25% off, and 100% had the right sign. So rev-vdW-DF2 missed our pass mark (0.2 eV and 25%, with differences under 50% off and 85% right in sign). Trends between faces are barely tested. No measured case had a halogen, a precursor or a large ligand, or was on Mo or a compound.", "A random 75 early fragments were searched again, about three times as hard and from another seed. In rev-vdW-DF2 that found a state over 0.1 eV lower (3% of a mean formation energy) in 6 of them, by at most 0.8 eV. The larger ones among them had had about 50 to 65 starts on PET-MAD, where later ones have 112."], "adsorption_energy_eV": {"reaction": "CH3Br(g) → CH3Br*", "rev-vdW-DF2": -0.37, "r²SCAN+rVV10": -0.39, "optB88-vdW": -0.41, "RPBE": 0.01, "range": "0.42 eV, 142% of their mean size (0.04 eV without RPBE)", "signs": "too near zero to tell"}, "formation_energy_eV": {"reaction": "CH4(g) + HBr(g) → CH3Br* + H2(g)", "rev-vdW-DF2": 0.39, "r²SCAN+rVV10": 0.45, "optB88-vdW": 0.32, "RPBE": 0.85, "range": "0.53 eV, 105% of their mean size (0.13 eV without RPBE)", "signs": "agree"}, "desorption": {"about": "Whole, by detailed balance with an ideal gas, assuming that every collision sticks with no barrier, on 15 sites a nm². It may react sooner. The adsorbate's atoms vibrate harmonically on a rigid slab, with imaginary modes and those under 50 cm⁻¹ raised to that, which understates the entropy of what is loosely bound.", "°C": [200, 300, 400], "rev-vdW-DF2_zero_point_change_on_adsorbing_eV": 0.02, "free_energy_of_adsorption_at_10_Pa_eV": {"rev-vdW-DF2": [0.68, 0.89, 1.09], "r²SCAN+rVV10": [0.66, 0.87, 1.07], "optB88-vdW": [0.64, 0.85, 1.05]}, "log10_rate_constant_per_s": {"rev-vdW-DF2": [11.2, 11.7, 12.0], "r²SCAN+rVV10": [11.0, 11.5, 11.8], "optB88-vdW": [10.8, 11.3, 11.7], "range": [0.4, 0.4, 0.3]}, "unbound_at_this_structure_or_too_weakly_bound_for_a_rate_in": ["RPBE"]}, "in_rev-vdW-DF2": {"bonded": "Br to 1 Al", "bonds_to_the_slab_Å": {"Br5–Al(s)": [2.91]}, "own_bonds_Å": {"C1–H2": 1.09, "C1–H3": 1.09, "C1–H4": 1.09, "C1–Br5": 1.97}, "bader_charge_e": -0.04, "bader_charges_e": {"C1": -0.02, "H2": 0.06, "H3": 0.06, "H4": 0.06, "Br5": -0.2}, "work_function_eV": {"clean": 4.29, "with_it": 3.9}, "largest_move_of_a_slab_atom_Å": 0.05, "wavenumbers_cm-1": "25 34 36 53 68 98 560 930 943 1273 1406 1410 2977 3088 3103", "structure_Å": "C1 0.00 0.00 3.28; H2 0.14 -0.02 4.36; H3 0.40 0.91 2.81; H4 0.38 -0.90 2.79; Br5 -1.94 0.02 2.96; Al(s) -1.84 0.03 0.05"}, "run_times": ["a search for a fragment's poses with the learned potential PET-MAD (89 atoms): 180 s on 16 vCPUs (AMD EPYC).", "relaxations with a learned potential, and not DFT (89 atoms): 11 s on one shared H100.", "rev-vdW-DF2 relaxation of a slab, 6 runs (84 to 89 atoms): 24 to 427 s each on 16 vCPUs (AMD EPYC, Intel Xeon).", "rev-vdW-DF2 single point on a slab, with a search for lower electronic states, 3 runs (84 to 89 atoms): 22 to 540 s each on 16 vCPUs (AMD EPYC).", "r²SCAN+rVV10 single point on a slab, with a search for lower electronic states, 2 runs (84 to 89 atoms): 85 to 150 s each on 16 vCPUs (AMD EPYC).", "optB88-vdW single point on a slab, with a search for lower electronic states, 2 runs (84 to 89 atoms): 35 to 47 s each on 16 vCPUs (AMD EPYC).", "RPBE single point on a slab, with a search for lower electronic states, 2 runs (84 to 89 atoms): 26 to 34 s each on 16 vCPUs (AMD EPYC).", "rev-vdW-DF2 force constants of an adsorbate by finite differences in the DFT code (89 atoms): 1,296 s on 16 vCPUs (Intel Xeon)."]}